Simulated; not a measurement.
{"formula": "Li4CuTeO6", "space_group": "C2", "property": "electric field gradients and quadrupole couplings", "method": {"name": "r²SCAN+U (U = 3 eV on Cu)", "program": "dft", "known_error": "In our tests on 74 crystals, none a known magnet or with a U, 83 quadrupole couplings lay typically 10% from the measured ones, but small ones can be far off, and in four salts with nearly degenerate d orbitals Fe's Mössbauer splittings were mostly 1.6 to 3 times too large."}, "notes": ["The gradients are for atoms at rest. Vzz is the tensor's principal value of largest size. A coupling is the size of eQVzz/h, for the isotope's tabulated quadrupole moment Q (Stone, IAEA, INDC(NDS)-0833, 2021). A site's number counts its element's sites in the structure's order.", "Spin–orbit coupling is left out, which can move the gradients at and beside Te. In our tests it moved some heavy elements' by next to nothing, and Bi's in Bi₂Se₃ by over half.", "The gradients are those of the magnetic state, whose order, uneven filling of the orbitals or slight distortion can give a site a gradient or an asymmetry that the structure's symmetry forbids. Where it makes a site's atoms differ, the largest is given. An NQR line leaves out the hyperfine field of that order, which would split it.", "The remaining notes are on the crystal's structure and ground state.", "In our tests on ten oxides and oxychlorides of divalent Cu, the gap in r²SCAN with a U missed measured ones by 0.4 eV on average, and was from 1.0 too narrow to 0.4 too wide.", "r²SCAN+U can choose the wrong magnetic order, or give one to a crystal that really has none."], "caution": "Some of these results are doubtful; see the notes after them.", "structure": {"cell": {"a": 5.348, "b": 8.689, "c": 5.242, "beta": 113.7}, "sites": [["Li", "2a", 0, 0, 0], ["Li", "2a", 0, 0.3232, 0], ["Li", "2a", 0, 0.6511, 0], ["Li", "2b", 0, 0.4859, 0.5], ["Cu", "2b", 0, 0.155, 0.5], ["Te", "2b", 0, 0.8174, 0.5], ["O", "4c", 0.2214, 0.981, 0.7369], ["O", "4c", 0.2262, 0.6674, 0.7533], ["O", "4c", 0.2314, 0.8174, 0.2931]], "relaxed_in": "r²SCAN+U (U = 3 eV on Cu)", "starting_structure": "a calculated one from the Open Quantum Materials Database"}, "values": {"sites": {"Li1": {"Vzz_1e21_V_per_m2": -0.036, "asymmetry": 0.29, "isotope": "7Li", "quadrupole_coupling_size_MHz": 0.035, "highest_NQR_line_MHz": 0.018}, "Li2": {"Vzz_1e21_V_per_m2": 0.24, "asymmetry": 0.2, "isotope": "7Li", "quadrupole_coupling_size_MHz": 0.228, "highest_NQR_line_MHz": 0.115}, "Li3": {"Vzz_1e21_V_per_m2": -0.073, "asymmetry": 0.3, "isotope": "7Li", "quadrupole_coupling_size_MHz": 0.071, "highest_NQR_line_MHz": 0.036}, "Li4": {"Vzz_1e21_V_per_m2": 0.152, "asymmetry": 0.22, "isotope": "7Li", "quadrupole_coupling_size_MHz": 0.147, "highest_NQR_line_MHz": 0.074}, "Cu": {"Vzz_1e21_V_per_m2": -19.6, "asymmetry": 0.08, "Vzz_axis": "at 85° to its shortest bond (to O)", "isotope": "63Cu", "quadrupole_coupling_size_MHz": 104, "highest_NQR_line_MHz": 52.1}, "Te": {"Vzz_1e21_V_per_m2": 2.27, "asymmetry": 0.12}, "O1": {"Vzz_1e21_V_per_m2": 8.5, "asymmetry": 0.76, "isotope": "17O", "quadrupole_coupling_size_MHz": 5.26, "highest_NQR_line_MHz": 1.45}, "O2": {"Vzz_1e21_V_per_m2": 10.6, "asymmetry": 0.08, "isotope": "17O", "quadrupole_coupling_size_MHz": 6.57, "highest_NQR_line_MHz": 1.97}, "O3": {"Vzz_1e21_V_per_m2": 9.5, "asymmetry": 0.8, "isotope": "17O", "quadrupole_coupling_size_MHz": 5.88, "highest_NQR_line_MHz": 1.61}}}, "ground_state": {"method": "r²SCAN+U", "program": "dft", "energy_above_hull_meV_per_atom": 0, "magnetic_order": "antiferromagnetic"}, "notes_on_the_results": {"notes": ["By Löwdin's projections, Cu's d orbitals hold 9.29 electrons, and dxy + dx²−y² − (dxz + dyz)/2 − dz² is −0.66, with z along the axis of Vzz. These counts move charge from anions to cations, so they compare only between sites with like neighbours, and to about 0.03 electron. A positive imbalance makes Vzz more positive, but uneven p orbitals, which aren't counted, often outweigh it.", "Where the asymmetry is near 1, Vzz's sign and axis say little.", "The remaining notes are on the crystal's structure and ground state.", "The electrons with a U may settle in several states, and this is the lowest that a search found in this cell."]}, "run_times": {"this_property": ["r²SCAN+U single point with electric field gradients (24 atoms, 196 k-points, spin-polarised): 55 s on 16 vCPUs (Intel Xeon).", "r²SCAN+U single point (24 atoms, 196 k-points, spin-polarised): 20 s on 16 vCPUs (AMD EPYC).", "Together these used 20 vCPU-minutes."]}}